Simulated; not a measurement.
{"formula": "Ca3Ga3NbSi2O14", "space_group": "P321", "property": "refractive index and optical absorption", "method": {"name": "r²SCAN by independent particles, moved to HSE06's gap, without excitons, local fields, phonons or spin–orbit coupling", "program": "dft", "known_error": "In our tests on 54 crystals with direct gaps over 1.2 eV, it missed the refractive index measured below the gap by 3% on average, while Abbe numbers were about a quarter too high, and absorption near the edge was often only half the measured."}, "notes": ["The onsets share the error of HSE06's gap. In our tests on 35 oxides of early transition metals to which it gave over 4 eV, HSE06's gap was always wider than the measured one, mostly an edge of absorption, by 1.0 eV on average.", "Coordinates of k are in the reciprocal axes of the conventional cell.", "The remaining notes are on the crystal's structure and ground state.", "In a wide-gap oxide of Ti, V, Nb, Ta, Mo or W, the gap in r²SCAN is typically 0 to 15% below the measured edge of absorption, by our tests."], "values": {"refractive_index_at_long_wavelengths": 1.8, "electronic_permittivity": 3.25, "refractive_index_at_589_nm": 1.83, "refractive_index_at_589_nm_by_polarisation": {"across c": 1.81, "along c": 1.87}, "birefringence_at_long_wavelengths": 0.052, "birefringence_at_589_nm": 0.058, "abbe_number": 43, "onset_of_direct_absorption_at_1_per_μm_eV": 5.43, "onset_above_band_gap_eV": 0.09, "onset_of_direct_absorption_at_10_per_μm_eV": 5.44, "direct_absorption_at_589_nm_per_μm": 0, "efficiency_of_an_ideal_solar_cell_0.5_μm_thick_by_direct_absorption_percent": 0.0}, "structure": {"cell": {"a": 8.097, "c": 4.98}, "sites": [["Ca", "3e", 0.4236, 0, 0], ["Ga", "3f", 0.7455, 0, 0.5], ["Nb", "1a", 0, 0, 0], ["Si", "2d", "1/3", "2/3", 0.4488], ["O", "2d", "1/3", "2/3", 0.7695], ["O", "6g", 0.0833, 0.225, 0.763], ["O", "6g", 0.1553, 0.6792, 0.3097]], "relaxed_in": "r²SCAN", "starting_structure": "a calculated one from the Materials Project"}, "ground_state": {"method": "r²SCAN", "program": "dft", "energy_above_hull_meV_per_atom": 10, "magnetic_order": "none"}, "notes_on_the_results": {"notes": ["Every transition is moved up by 1.13 eV, which makes the least direct gap 5.43 eV, as in HSE06. The band gap in HSE06 is 5.34 eV, and without phonons nothing is absorbed between the two.", "The transition across r²SCAN's least direct gap, at a point near k = (0.15, 0.04, 0), is weak: its Kane energy 2|p|²/m is 0.82 eV, as a mean over polarisations (0.02 across c and 2.4 along c). The first transition at that point whose mean Kane energy is 1 eV or more lies 1.36 eV higher. But absorption is strong just above that gap, so the transition across the least direct gap doesn't describe the edge.", "Some polarisation reaches 1 per μm at 5.43 eV, and at 5.54 eV all of them do, a spread of 0.11 eV. By axis, it is first reached at 5.54 eV across c and 5.43 eV along c.", "Up to 12 eV, the mean ε₂, smoothed, has peaks of 2.1 at 6.0 eV, 2.3 at 6.9 eV and 4.0 at 10.7 eV."]}, "run_times": {"this_property": ["HSE06 single point with band energies (23 atoms, 36 k-points, bands at 7 k-points): 46 s on 16 vCPUs (AMD EPYC).", "r²SCAN single point with independent-particle optics, 2 runs (23 atoms, 72 k-points): 34 s (1 k-point for the optics, 58 empty bands) and 10 min (84 empty bands) on 4 vCPUs (AMD EPYC).", "Together these used 56 vCPU-minutes."]}}